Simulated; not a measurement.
{"reaction": "Zr(MeCp)(NEtMe)3 → Zr(MeCp)(NEtMe)2 + NEtMe", "what": "Loss of NEtMe from tris(ethylmethylamido)(methylcyclopentadienyl)zirconium as a radical, in the gas", "ligands": {"MeCp": "methylcyclopentadienyl", "NEtMe": "ethylmethylamido"}, "about": "Each species is calculated as one uncharged molecule in vacuum, in its lowest form found, whatever its form in a real solid, liquid or vapour. Molecules are chosen to fill series, and some have never been made.", "series": ["Loss of NEtMe from M(MeCp)(NEtMe)3 as a radical, in the gas", "Loss of X from Zr(MeCp)X3 as a radical, in the gas", "Loss of NEtMe from Zr(NEtMe)3Z as a radical, in the gas"], "method": {"program": "The DFT code, in Gaussian basis sets, with all electrons and scalar relativity (X2C).", "structures": "Shapes, conformers and spins were searched with the learned potential OrbMol-v2. The lowest few of each spin were then relaxed in PBE0-D3(BJ), which also gave the harmonic vibrations. That used x2c-TZVPPall on C and H, and the energies' basis on other atoms.", "energies": "Single points on those structures, each with a search for lower electronic states, in x2c-TZVPPall (quadruple zeta from K on) with added diffuse functions, and with no counterpoise correction. Open shells are unrestricted, and so is a singlet where that lowers it. Each species has the spin that is lowest in ωB97M-V, which is the main method. ωB97M(2) is a double hybrid. Its second-order term can fail badly for a partly filled d shell, above all in the first row.", "thermal_terms": "An ideal gas at 1 bar, of rigid rotors with PBE0-D3(BJ)'s unscaled harmonic vibrations. The entropy of modes under about 100 cm⁻¹ is damped by Grimme's formula. Only one conformer counts, so entropies and free energies of floppy molecules are rough. All the methods share these terms, and the spin–orbit shift.", "charges_and_bond_orders": "Intrinsic charges and spin populations come from the DFT code's own form of intrinsic atomic orbitals, and bond orders are Wiberg–Mayer indices in similar orbitals.", "spin_orbit_coupling": "Its shift is that of self-consistent two-component PBE0, in a triple-zeta basis with spin–orbit core potentials on heavy atoms. A light degenerate radical has its first-order lowering instead, and a free F, Cl or Br atom has its hydride's shift plus that lowering (an atom's from the DFT code's built-in PBE atom)."}, "check_against_measurements": "This reaction counts as unchecked, as the check had too few cases like it. On 30 measured transition metals' bond enthalpies (nearly all to F, Cl or methyl, and none of them to Zr or Hf), ωB97M-V is off by a mean of 18 kJ/mol (4.8%), and passes the marks that were set beforehand.", "check_of_the_search": "Of 139 random reactions that were searched again, with 2.5 times the effort and other random starts, 0 of 263 species and 2 of 32 saddles came out over 4 kJ/mol lower. The largest fall in a barrier was 41 kJ/mol (13%). The reaction enthalpies moved by a mean of 0.1 kJ/mol (0.04%). That leaves out 1 whose repeat hadn't ended.", "products_less_reactants": {"enthalpy_at_298_K_kJ_per_mol": {"ωB97M-V": 346.7, "PBE0-D3(BJ)": 329.4, "r²SCAN-D4": 321.3, "ωB97M(2)": 353.4}, "agreement": "The 4 values agree on its sign. They span 32 kJ/mol, or 9% of ωB97M-V's.", "its_parts_kJ_per_mol": {"ωB97M-V electronic energy": 358.5, "spin–orbit shift": 0.0, "PBE0-D3(BJ) zero-point energy": -13.8, "heating to 298 K": 2.0}, "PBE0-D3(BJ)_entropy_at_298_K_J_per_mol_K": 216, "ωB97M-V_Gibbs_energy_at_1_bar_kJ_per_mol": {"298 K": 282, "500 K": 239, "700 K": 197}, "D3(BJ)_dispersion's_part_of_PBE0's_value_kJ_per_mol": 38.9}, "the_broken_bond_in_PBE0-D3(BJ)": {"ligand": "NEtMe", "distances_Å": {"Zr–N": 2.079}, "bond_order": 0.89, "relaxed_force_constant_N_per_m": 254, "ligand's_intrinsic_charge_e": -0.36, "ligand's_Bader_charge_e": -0.61, "electronic_energy_to_part_the_unrelaxed_fragments_kJ_per_mol": 374, "their_relaxation_afterwards_kJ_per_mol": {"the rest": -24, "the ligand": -9}}, "ceilings_on_the_rate": {"method": "A rough ceiling, as no path was searched: the equilibrium constant, times the rate at which the two products would rejoin if every collision of hard spheres 5 Å across did so, and at most kT/h. A barrier to rejoining, a change of spin or the need to line up makes the real rate lower, perhaps by powers of ten. It's the forward rate alone, in the high-pressure limit, so a small molecule at a reactor's pressure can be far slower, and a surface far faster. The rates aren't checked against measurements, and an error of 10 kJ/mol changes one 8-fold at 300 °C. The methods share their entropies, whose error can be tenfold too, and isn't in the spread.", "200 °C": {"log10_of_the_rate_per_s": {"ωB97M-V": -17.3, "PBE0-D3(BJ)": -15.4, "r²SCAN-D4": -14.5, "ωB97M(2)": -18.0}, "spread_across_methods_in_powers_of_ten": 3.5, "in_ωB97M-V": {"set_by": "the products' parting", "ΔH_kJ_per_mol": 345, "log10_of_the_prefactor_of_exp(−ΔH/RT)_per_s": 20.8}}, "300 °C": {"log10_of_the_rate_per_s": {"ωB97M-V": -10.7, "PBE0-D3(BJ)": -9.1, "r²SCAN-D4": -8.4, "ωB97M(2)": -11.3}, "spread_across_methods_in_powers_of_ten": 2.9, "in_ωB97M-V": {"set_by": "the products' parting", "ΔH_kJ_per_mol": 344, "log10_of_the_prefactor_of_exp(−ΔH/RT)_per_s": 20.7}}, "400 °C": {"log10_of_the_rate_per_s": {"ωB97M-V": -6.1, "PBE0-D3(BJ)": -4.7, "r²SCAN-D4": -4.1, "ωB97M(2)": -6.6}, "spread_across_methods_in_powers_of_ten": 2.5, "in_ωB97M-V": {"set_by": "the products' parting", "ΔH_kJ_per_mol": 343, "log10_of_the_prefactor_of_exp(−ΔH/RT)_per_s": 20.5}}}, "species": [{"species": "Zr(MeCp)(NEtMe)3", "name": "tris(ethylmethylamido)(methylcyclopentadienyl)zirconium", "formula": "C15H31N3Zr", "spin": "singlet", "starts_relaxed": {"by the learned potential": 48, "by DFT, until clearly higher": 2}, "in_PBE0-D3(BJ)": {"bonds_to_the_centre": [{"ligand": "MeCp", "count": 1, "binds": "by 5 of its 5 possible donor atoms", "distances_Å": {"Zr–C": [2.532, 2.545, 2.553, 2.561, 2.563]}, "sum_of_those_bonds'_orders": 1.05, "ligand's_intrinsic_charge_e": -0.36}, {"ligand": "NEtMe", "count": 1, "distances_Å": {"Zr–N": 2.079}, "bond_order": 0.89, "relaxed_force_constant_N_per_m": 254, "ligand's_intrinsic_charge_e": -0.36}, {"ligand": "NEtMe", "count": 1, "distances_Å": {"Zr–N": 2.05}, "bond_order": 0.97, "relaxed_force_constant_N_per_m": 278, "ligand's_intrinsic_charge_e": -0.29}, {"ligand": "NEtMe", "count": 1, "distances_Å": {"Zr–N": 2.065}, "bond_order": 0.92, "relaxed_force_constant_N_per_m": 253, "ligand's_intrinsic_charge_e": -0.33}], "angles_degrees": {"MeCp–Zr–N": [110, 115, 116], "N–Zr–N": [104, 105]}, "centre's_charge_e": {"intrinsic": 1.35, "Bader": 2.32}, "dipole_moment_D": 0.56, "highest_filled_level_eV": -5.5, "orbital_gap_eV": 5.23, "zero_point_energy_kJ_per_mol": 1160.0, "entropy_at_298_K_J_per_mol_K": 699, "strongest_harmonic_infrared_bands_[cm⁻¹,km/mol]": [[1014, 102], [1269, 97], [2958, 455], [2969, 141], [3046, 164]], "atoms_Å": "Zr 0.000 0.000 0.000; C 0.928 2.313 0.515; C 2.053 1.523 0.195; C 2.979 1.731 -0.955; C 2.162 0.540 1.202; C 1.139 0.753 2.157; C 0.375 1.848 1.732; H 0.569 3.145 -0.072; H 3.758 2.452 -0.693; H 3.473 0.803 -1.243; H 2.452 2.116 -1.829; H 2.916 -0.233 1.245; H 0.975 0.164 3.045; H -0.499 2.247 2.225; C 0.187 -2.747 3.130; C -0.857 -1.948 2.361; N -0.551 -1.759 0.962; C -0.791 -2.957 0.191; H 1.159 -2.251 3.084; H -0.097 -2.853 4.180; H 0.305 -3.750 2.716; H -1.833 -2.450 2.461; H -0.982 -0.971 2.837; H -0.148 -3.797 0.486; H -0.613 -2.778 -0.872; H -1.834 -3.296 0.295; C -3.785 -0.492 0.110; C -2.730 -0.057 -0.897; N -1.785 0.928 -0.398; C -2.367 2.235 -0.288; H -3.302 -0.936 0.982; H -4.455 -1.234 -0.330; H -4.394 0.349 0.444; H -2.182 -0.950 -1.230; H -3.219 0.332 -1.804; H -3.220 2.265 0.403; H -2.733 2.591 -1.263; H -1.636 2.957 0.072; C -0.295 0.993 -3.424; C 0.680 -0.142 -3.198; N 0.730 -0.602 -1.835; C 1.750 -1.609 -1.664; H -1.314 0.696 -3.179; H -0.270 1.309 -4.468; H -0.047 1.856 -2.801; H 0.418 -0.981 -3.864; H 1.686 0.179 -3.518; H 1.525 -2.522 -2.235; H 2.743 -1.261 -1.986; H 1.835 -1.917 -0.613"}}, {"species": "Zr(MeCp)(NEtMe)2", "name": "bis(ethylmethylamido)(methylcyclopentadienyl)zirconium", "formula": "C12H23N2Zr", "spin": "doublet", "⟨S²⟩_in_ωB97M-V": 0.752, "starts_relaxed": {"by the learned potential": 56, "by DFT, until clearly higher": 2}, "in_PBE0-D3(BJ)": {"bonds_to_the_centre": [{"ligand": "MeCp", "count": 1, "binds": "by 5 of its 5 possible donor atoms", "distances_Å": {"Zr–C": [2.482, 2.49, 2.502, 2.556, 2.556]}, "sum_of_those_bonds'_orders": 1.16, "ligand's_intrinsic_charge_e": -0.39}, {"ligand": "NEtMe", "count": 1, "distances_Å": {"Zr–N": 2.051}, "bond_order": 0.92, "relaxed_force_constant_N_per_m": 256, "ligand's_intrinsic_charge_e": -0.33}, {"ligand": "NEtMe", "count": 1, "distances_Å": {"Zr–N": 2.065}, "bond_order": 0.96, "relaxed_force_constant_N_per_m": 263, "ligand's_intrinsic_charge_e": -0.33}], "angles_degrees": {"MeCp–Zr–N": [118, 126], "N–Zr–N": [115]}, "centre's_charge_e": {"intrinsic": 1.04, "Bader": 1.84}, "centre's_intrinsic_spin_population": 1.0, "dipole_moment_D": 0.56, "highest_filled_level_eV": -3.97, "orbital_gap_eV": 3.14, "zero_point_energy_kJ_per_mol": 868.6, "entropy_at_298_K_J_per_mol_K": 601, "strongest_harmonic_infrared_bands_[cm⁻¹,km/mol]": [[1286, 125], [2946, 125], [2961, 133], [2976, 236], [3046, 88]], "atoms_Å": "Zr 0.000 0.000 0.000; C -2.486 -0.124 0.062; C -2.078 -1.475 0.199; C -2.378 -2.576 -0.761; C -1.405 -1.584 1.431; C -1.386 -0.316 2.059; C -2.083 0.581 1.219; H -3.050 0.276 -0.768; H -3.335 -3.047 -0.518; H -2.445 -2.201 -1.783; H -1.614 -3.354 -0.739; H -0.959 -2.485 1.826; H -0.968 -0.093 3.028; H -2.243 1.632 1.410; C -1.369 3.024 -1.639; C 0.062 3.123 -1.158; N 0.524 1.899 -0.569; C 1.899 1.970 -0.135; H -1.681 3.953 -2.119; H -2.049 2.828 -0.808; H -1.477 2.211 -2.360; H 0.711 3.397 -2.006; H 0.151 3.953 -0.438; H 2.070 2.754 0.615; H 2.215 1.023 0.347; H 2.600 2.136 -0.968; C 2.563 -3.283 0.398; C 1.330 -2.909 -0.413; N 1.225 -1.501 -0.714; C 2.180 -1.087 -1.721; H 3.486 -3.041 -0.132; H 2.576 -4.355 0.608; H 2.567 -2.744 1.348; H 1.325 -3.491 -1.349; H 0.443 -3.216 0.146; H 2.070 -1.682 -2.639; H 3.224 -1.182 -1.392; H 2.023 -0.041 -2.002"}}, {"species": "NEtMe", "name": "ethylmethylaminyl radical", "formula": "C3H8N", "smiles": "CC[N]C", "spin": "doublet", "⟨S²⟩_in_ωB97M-V": 0.754}], "run_times": ["search over shapes, conformers and spins, with the learned potential OrbMol-v2, 3 runs (12 to 50 atoms): 22 to 1,067 s each on 4 vCPUs (AMD EPYC, Intel Xeon).", "PBE0-D3(BJ) relaxations and vibrations, in the DFT code (50 atoms): 2,111 s on 32 vCPUs (Intel Xeon).", "single points in four functionals, with PBE0's charges and bond orders, in the DFT code (50 atoms): 406 s on 32 vCPUs (AMD EPYC).", "PBE0-D3(BJ) relaxations and vibrations, in the DFT code (38 atoms): 1,878 s on 16 vCPUs (AMD EPYC).", "single points in four functionals, with PBE0's charges and bond orders, in the DFT code (38 atoms): 686 s on 16 vCPUs (AMD EPYC).", "PBE0-D3(BJ) relaxations and vibrations, in the DFT code (12 atoms): 32 s on 4 vCPUs (AMD EPYC).", "single points in four functionals, with PBE0's charges and bond orders, in the DFT code (12 atoms): 47 s on 4 vCPUs (AMD EPYC).", "PBE0 single points without and with spin–orbit coupling, in the DFT code, 2 runs (38 to 50 atoms): 88 to 401 s each on 16 vCPUs (AMD EPYC).", "PBE0 single points without and with spin–orbit coupling, in the DFT code (12 atoms): 33 s on 4 vCPUs (AMD EPYC).", "PBE0-D3(BJ) single points of the two unrelaxed fragments, in the DFT code (38 atoms): 52 s on 16 vCPUs (AMD EPYC)."]}